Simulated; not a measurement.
{"material": "amorphous Si₆₂Al₃₁B₇ oxide", "nominal_atomic_percent": {"Al": 11.03, "B": 2.49, "O": 64.41, "Si": 22.06}, "how_its_cells_were_made": "The learned potential PET-MAD-S 1.6 cooled 6 melts of about 101 atoms (starting temperature 3900 to 4500 K) at 110 to 120 K/ps, with its pressure corrected to DFT's, to 45% of their starting temperature, and then to 300 K in a few ps. VASP, in r²SCAN+rVV10 without spin, then relaxed each glass's atoms and volume at 0 K. Springs kept the hot anions from pairing. So fast a quench leaves more disorder than a real glass has, and the composition may really crystallise or unmix.", "cell": "Number 6 of 6. One cell's values scatter about the glass's.", "atoms_in_the_cell": {"Al": 12, "B": 2, "O": 65, "Si": 22}, "structure": {"method": "A learned potential's quench, last relaxed in r²SCAN+rVV10 by our DFT code.", "cubic_cell_side_angstrom": 11.286, "positions_angstrom": {"Al": [[2.51, 0.18, 9.09], [5.05, 8.01, 0.73], [2.69, 8.56, 2.8], [8.6, 8.2, 8.09], [0.82, 5.73, 8.63], [9.17, 7.54, 0.79], [0.16, 9.18, 4.45], [8.96, 5.0, 1.79], [10.14, 10.54, 6.4], [8.21, 10.3, 4.38], [0.86, 5.69, 5.47], [11.21, 7.68, 7.04]], "B": [[2.28, 3.39, 1.95], [4.0, 2.37, 8.46]], "O": [[3.26, 7.79, 7.55], [5.82, 2.67, 2.82], [9.79, 3.73, 2.51], [4.3, 2.74, 9.74], [8.33, 0.23, 0.15], [2.77, 6.86, 2.79], [4.71, 5.08, 2.64], [0.94, 7.61, 8.51], [5.23, 10.04, 8.21], [9.32, 7.12, 9.25], [3.6, 9.09, 1.31], [2.82, 8.44, 10.15], [1.28, 9.87, 0.44], [5.58, 7.49, 8.7], [3.28, 2.5, 2.22], [9.01, 5.78, 0.15], [10.84, 7.9, 0.84], [3.16, 9.56, 4.09], [6.68, 1.85, 10.14], [0.89, 9.02, 2.83], [2.4, 5.04, 5.92], [10.08, 8.99, 7.33], [8.04, 10.89, 2.76], [11.24, 5.9, 7.03], [2.51, 4.61, 1.37], [5.33, 7.71, 6.04], [0.16, 4.7, 4.26], [11.11, 5.3, 9.94], [0.59, 7.69, 5.37], [6.24, 0.93, 6.92], [2.33, 0.8, 4.27], [10.83, 3.09, 8.01], [4.2, 11.05, 5.89], [7.19, 4.96, 2.27], [1.36, 1.44, 9.03], [3.72, 3.12, 7.41], [4.61, 5.51, 7.29], [10.57, 0.49, 7.56], [4.15, 6.54, 0.53], [2.02, 10.04, 8.21], [4.61, 0.37, 3.27], [7.91, 7.52, 6.67], [8.05, 0.26, 8.68], [8.28, 8.99, 0.8], [3.95, 0.95, 8.22], [8.35, 2.46, 7.35], [7.56, 9.14, 9.04], [9.76, 9.52, 4.7], [1.01, 3.06, 2.27], [6.95, 9.24, 4.79], [5.53, 9.07, 10.75], [8.76, 6.73, 2.39], [8.77, 4.55, 8.97], [8.51, 0.03, 5.99], [9.24, 2.18, 9.89], [11.13, 1.97, 4.23], [10.3, 10.44, 1.58], [4.99, 1.29, 0.75], [2.34, 5.0, 8.56], [5.71, 3.77, 0.44], [7.01, 6.61, 4.38], [3.24, 11.03, 10.59], [6.21, 7.55, 1.96], [1.24, 1.79, 6.43], [0.4, 10.79, 5.33]], "Si": [[3.59, 11.06, 4.39], [8.1, 1.05, 10.09], [0.12, 9.3, 1.36], [0.94, 1.06, 5.03], [9.56, 5.66, 9.84], [2.31, 8.52, 8.62], [2.81, 9.65, 11.24], [7.15, 6.63, 2.82], [5.79, 4.08, 2.03], [7.83, 0.93, 7.22], [6.84, 7.81, 5.51], [9.3, 3.09, 8.53], [4.72, 7.11, 7.4], [6.0, 8.97, 9.23], [3.5, 5.82, 1.79], [4.97, 0.02, 7.26], [11.15, 3.4, 3.36], [0.35, 1.67, 7.81], [3.22, 4.69, 7.26], [8.66, 10.46, 1.34], [5.39, 2.39, 10.9], [4.64, 1.65, 2.29]]}}, "density": {"method": "The volume that VASP's r²SCAN+rVV10 gave after the learned potential's quench.", "known_error": "It was 4% from the measured density (root mean square) in 45 oxide glasses and dense films.", "g_per_cm3": 2.31}, "thermal_conductivity": {"method": "Calculated by the harmonic theory of Allen and Feldman, in r²SCAN+rVV10 without spin, by our plane-wave PAW DFT code. That relaxed the cell's atoms again at its volume, to 0.003 eV/Å, and found its force constants by perturbation theory, at 500 eV and Γ. They were interpolated to 4×4×4 wavevectors, with the long-ranged forces of the Born charges. A mode's diffusivity sums its couplings to the others by the heat flux, and we gave that sum's delta function a Gaussian's standard deviation of 1.5 meV, which is four spacings of the lower half of the modes. The modes have Bose–Einstein statistics, and the structure is frozen at every temperature. Anharmonicity, the long free paths of sound waves, any electrons' heat and a film's interfaces are left out.", "known_error": "It usually reads low, and it failed its check on films. For about 55 bulk oxide glasses at room temperature, it gave a median 0.8 of the measured value, and 0.65 to 1.1 for eight in ten. About a quarter of those were measured as diffusivities, which we multiplied by our own heat capacities. For 19 oxide and nitride films the median was 0.8 too, but that range was 0.5 to 1.6, and it predicted the changes between one laboratory's films no better than assuming none. In–Zn and In–Ga–Zn oxides read 0.45 to 0.75, and no oxide of Hf or Zr could be checked. Other temperatures are nearly unchecked, and the cold values can be much lower still, as Si₃N₄'s was at 100 K.", "at_300_k_w_per_m_k": 0.858, "along_x_y_and_z_at_300_k_w_per_m_k": [0.87, 0.797, 0.907], "by_temperature_w_per_m_k": {"100 K": 0.416, "150 K": 0.584, "200 K": 0.704, "250 K": 0.792, "300 K": 0.858, "400 K": 0.949, "500 K": 1.01, "600 K": 1.04}}, "dielectric_response": {"method": "Perturbation theory in r²SCAN+rVV10 by our DFT code, on a shifted 2×2×2 mesh, with the ions' part from the harmonic modes at Γ. One soft mode can dominate that part in a cell.", "known_error": "These weren't themselves checked against measurements. In 356 oxide cells both constants were a median 2% above those of a method in VASP, whose static constant erred by about 25% against measured oxides. That one was 1.6 to 1.8 times too high for five of nine films with much La or Zr, and only 0.4 to 0.6 of the four highest measured constants, those of Nb₂O₅, SrTa₂O₆, LaLuO₃ and a bismuth borate.", "electronic_dielectric_constant": 2.24, "static_dielectric_constant": 4.53, "mean_born_charges_e": {"Al": 2.6, "B": 2.31, "O": -1.61, "Si": 3.14}}, "run_times": ["r²SCAN+rVV10 relaxation, perturbation theory with a field and Allen–Feldman sums in our DFT code (101 atoms): 603 s on 16 vCPUs (AMD EPYC)."]}